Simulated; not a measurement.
{"formula": "NiPdVSe4", "space_group": "Imma", "property": "magnetic ground state among collinear orders", "method": {"name": "r²SCAN", "program": "dft", "known_error": "On metals of V to Ni other than oxides and halides in our tests, it told rightly whether a magnet has a net moment or is an antiferromagnet in 82 of 96, made strong magnets' net moments 14% too large on average, and gave moments to 13 of 22 that have no magnetic order. Its competing phases and elements may have used any of our builds. Put on one zero, their energies agreed within 0.13 meV per atom in nine of ten, but about one magnetic run in fifty ended in another state."}, "notes": ["The moments are spins alone, and a site's is that within a sphere whose radius is about 0.4 of its atom's shortest bond.", "A label such as Se1 counts that element's sites, in the structure's order.", "The polarisation is averaged over about 0.1 eV.", "Moments that are too large can reverse the polarisation's sign, as they do in iron.", "In our tests r²SCAN made most magnetic metals' net moments too large, a few by over half. A weak moment can be several times too large, and even a large one may not be real.", "Without a U, r²SCAN can turn an insulating sulfide or selenide with moments into a metal, as r²SCAN did GaV₄S₈ in our tests, though most such metals had no gap in HSE06 either."], "caution": "Some of these results are doubtful; see the notes after them.", "structure": {"cell": {"a": 7.073, "b": 7.399, "c": 10.576}, "sites": [["Ni", "4a", 0, 0, 0], ["Pd", "4e", 0, 0.25, 0.6271], ["V", "4c", 0.25, 0.25, 0.25], ["Se", "8h", 0, 0.0126, 0.231], ["Se", "8i", 0.2252, 0.25, 0.0102]], "relaxed_in": "r²SCAN", "starting_structure": "a calculated one from the Alexandria database"}, "values": {"magnetic_order": "ferromagnetic", "kind_of_order_is_decided_in_this_method": true, "net_moment_μB_per_formula_unit": 1.65, "magnetisation_T": 0.14, "site_moments_μB": {"Ni": 0.38, "Pd": -0.18, "V": 1.59, "Se1": -0.09, "Se2": -0.05}, "spin_polarisation_at_fermi_level_percent": 30, "list_of_orders": [{"order": "parallel spins", "energy_meV_per_magnetic_atom": 0}, {"order": "spins opposed in none of the V–V pairs at 3.54 Å and all at 6.45 Å (no moment on Ni)", "energy_meV_per_magnetic_atom": 11.9}, {"order": "spins opposed in half of the V–V pairs at 3.54 Å and half at 6.45 Å (0.2 μB on Ni)", "energy_meV_per_magnetic_atom": 12.5}, {"order": "spins opposed in all of the V–V pairs at 3.54 Å and none at 6.45 Å (no moment on Ni)", "energy_meV_per_magnetic_atom": 15.3}]}, "ground_state": {"method": "r²SCAN", "program": "dft", "energy_above_hull_meV_per_atom": 80}, "notes_on_the_results": {"notes": ["By their coarse meshes of k-points, the list's energies can be several meV off.", "This is the lowest state found from 12 collinear starts. The list's distances and energies, per Ni or V atom, are from rougher runs with fewer k-points, on the structure relaxed from parallel spins. With the two compared states relaxed and with the full k-points, the best other state lies 9.9 meV per Ni or V atom higher. The list leaves out further states, from +23 up."]}}